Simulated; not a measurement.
{"title": "F• breaking the C–Si back bond of (*Si)₃CF, from the C side, on 4H-SiC(000-1), with one F on each top C atom", "sort": "a radical's attack on a back bond", "process": "chemical etching, by neutral molecules or atoms in a vacuum, with no ions, light or solvent", "equation": "(*Si)₃CF + F(g) → (*Si)₂CF₂ + *Si•", "notation": "A star marks an atom that is bound to the rest of the solid, a dot a dangling bond, and (g) one molecule or atom in the gas.", "surface": "4H-SiC(000-1), with one F on each top C atom. It was made from the H-ended face, with F in place of each H.", "molecules": ["F, fluorine atom"], "series": [{"series": "A radical breaks one of a surface atom's bonds (the surface: 4H-SiC(000-1), with one F on each top C atom; the site: 1; the bond: to *Si (a back bond); the atom's end groups: F; the atom's bonds to the solid: 3; the atom that the radical attacks: the reacting one)", "what_changes": "the etchant", "here": "F"}, {"series": "A radical breaks one of a surface atom's bonds (the etchant: F; the atom's end groups: F; the atom's bonds to the solid: 3; the atom that the radical attacks: the reacting one; the kind of bond: one to the solid)", "what_changes": "the surface and its site, and where an atom has unlike bonds the one that breaks", "here": "4H-SiC(000-1), with one F on each top C atom; site 1; (*Si)₃CF; bond to *Si (a back bond)"}, {"series": "A radical breaks one of a surface atom's bonds (the etchant: F; the surface: 4H-SiC(000-1), with one F on each top C atom; the site: 1; the atom's end groups at first: F; the atom that the radical attacks: the reacting one; the kind of bond: one to the solid; the earlier steps' gas: F₂)", "what_changes": "the number of earlier steps on that atom", "here": "0, (*Si)₃CF, bond to *Si (a back bond)"}], "method": {"slab": "The slab was cut from the bulk crystal, with 4 bilayers and an H-capped back. The lowest bilayer and its H are held. For this record DFT relaxed all but the 36 held atoms of the slab's 120 (Si₄₈C₄₈H₁₂F₁₂), in a periodic cell of 10.65 by 10.65 Å at 120° (0.98 nm²) that is 27.5 Å high.", "dft": "Plane-wave PAW DFT, with a cutoff of 570 eV (around which the plane waves fade out), the Γ point alone, Gaussian smearing of 0.01 eV and a dipole correction. Each gas is one molecule in a box, at the same cutoff. Structures were converged on r²SCAN+rVV10's own forces, to 0.03 eV/Å unless a doubt says otherwise, by our optimiser, in which a learned potential only chooses the next point. Each energy is then a single point with a search for lower electronic states, magnetic ones included. The values in HSE06-D3(BJ), rev-vdW-DF2 and RPBE are such single points on r²SCAN+rVV10's structures, and not those methods' own minima or saddles. RPBE has no dispersion term, so can put a state that dispersion binds, as it does a large adsorbed molecule, far too high.", "search": "Paths were searched with the potential PET-MAD (PET-MAD-S 1.6, learned from r²SCAN without spin), with D3(BJ) added. From 3 choices of reacting atoms it relaxed 80 poses with the bonds half made, tried to climb from 6 of them to saddles, and drove the bonds from 26 other starts, and found 0 paths. One of the lowest paths was then tried in DFT. A path, or another reaction altogether, may exist. Beside those counts, a second search from 26 new starts, with another learned potential, offered DFT one further path. Paths that begin after some other reaction were refused. That was so for 28 of the first search's tries, so another reaction may come first. Products with no other broken bond were also sought from every side of the bond. In a further try DFT led the etchant to the bond along 5 open lines, which PET-MAD had helped to choose. On a line, one of the etchant's atoms was held near points 0.2 Å apart while the rest relaxed roughly, and was then let go. Saddles were sought freely from the humps of any line that ended as asked. Of 5 starts, 2 gave the step's new bonds with no other change, and 3 took the etchant to another atom or bond. On 1 line of the former, the saddle that was found led elsewhere. DFT then repeated 3 refused starts, from this try or the earlier searches, with the same step at any atom that is equivalent by symmetry now counting. That gave no whole path that could be used.", "zero_point_terms": "They are harmonic, from the vibrations of 9 atoms at and around the reacting bonds, with all the others held.", "warnings": "The optimiser's points go through the program's interface for dynamics, which can warn of a trajectory's energy whenever the search jumps to an unrelated structure. A real change of electronic state at a given structure shows against its single point, and is then listed as a doubt."}, "known_errors": ["For five abstractions of H from silanes and germane by H or Br atoms in the gas, whose measured activation energies are 0.03 to 0.22 eV, r²SCAN+rVV10 and HSE06-D3(BJ) gave no barrier, and CCSD(T) on r²SCAN+rVV10's paths was 67% too low, so all missed our mark. The highest step of one atom's removal didn't predict the measured activation energies of eight whole etches of Si and SiO₂, and missed our mark. Three of those, all by halogens or their atoms, had a stage for which no path to a stable product was found, and the other five were off by 0.8 eV on average (about 80%).", "In a random 44 steps with a whole barrier, a harder search from another seed moved that by a mean 0.04 eV (3%), and lowered no highest saddle by over 0.05 eV, but in two it found only a barrier 0.3 or 0.5 eV (5 or 48%) higher. Of eight with a partial or stray path, it lowered one by 1.05 eV (75% of those barriers' mean). Of 11 with no barrier, it gave a saddle in one. ", "Energies are electronic ones, extrapolated to no smearing, with no zero-point, thermal or entropy terms and no spin–orbit coupling. They hold for this slab and coverage, and the slab's size wasn't varied for this case.", "So the lack of a path doesn't show that this step is hard."], "doubts": ["Semilocal DFT spreads an unpaired electron too widely, which usually lowers a radical's barriers, and can remove them.", "Some of these results are doubtful; see the notes after them."], "reacting_bonds": {"mechanism_searched": "The radical binds to the reacting C atom, and the bond parts. An attack on the bond's other atom is another step.", "where_the_product's_search_began": "directly", "bonds_to_form": ["C85–F121"], "bonds_to_break": ["C85–Si73"]}, "outcome": "No path for this step was found, so the barrier is unknown. The search ended thus: “The etchant had already reacted where the path began.” The product is the lowest that a separate search with the potential found, relaxed by DFT. One line along which DFT led the etchant ended with the step's bonds made and parted, but only after the etchant had bound to another atom and been led on from there.", "values": [{"quantity": "barrier", "definition": "No path was found.", "eV": null}, {"quantity": "adsorption energy", "definition": "The energy of the adsorbed complex less that of the reactants apart. It's negative where the gas binds, before it reacts. Only places near the reacting sites were searched.", "eV": {"r²SCAN+rVV10": -0.11, "HSE06-D3(BJ)": -0.03, "rev-vdW-DF2": -0.26, "RPBE": -0.12}, "agreement": "The slab's 3 methods with dispersion agree on the sign, and span 0.23 eV, or 209% of r²SCAN+rVV10's value. RPBE, without dispersion, has the same sign as r²SCAN+rVV10.", "zero_point_term_to_add_eV": {"r²SCAN+rVV10": 0.01}}, {"quantity": "reaction energy", "definition": "The energy of the surface after the step less that of the reactants apart. It's negative where the step releases energy.", "eV": {"r²SCAN+rVV10": -0.3, "HSE06-D3(BJ)": 0.07, "rev-vdW-DF2": -0.49, "RPBE": 0.19}, "agreement": "The slab's 3 methods with dispersion disagree on the sign, and span 0.56 eV, or 187% of r²SCAN+rVV10's value. RPBE, without dispersion, has the opposite sign to r²SCAN+rVV10.", "zero_point_term_to_add_eV": {"r²SCAN+rVV10": 0.05}}], "states": {"about": "All of these are r²SCAN+rVV10's, unless a key names another method. An atom's number is its place in the cell, and a bonded neighbour is any atom within about 1.3 times the sum of the covalent radii, which at a saddle can be a mere contact. Energies count from the surface before the step, with any arriving gas far away. Atoms' moments are Hirshfeld's. A slab's gap and edges are those of the whole thin slab at its k-points, surface states and underside included, so they aren't the material's own. The dipole is the whole cell's, and is positive where its positive end is on top.", "in_order": [{"state": "the surface before the step", "is": "a minimum", "lengths_Å": {"C85–Si73": 1.88}, "bonded_neighbours_Å": {"Si73": "C85 1.88, C88 1.88, C89 1.88, C61 1.89", "C85": "F109 1.42, Si73 1.88, Si82 1.88, Si83 1.88"}, "bader_charges_e": {"Si73": 2.88, "C85": -1.56}, "gap_eV": {"r²SCAN+rVV10": 2.13, "HSE06-D3(BJ)": 2.84}, "band_edges_from_the_vacuum_eV": {"r²SCAN+rVV10": {"highest_filled": -7.73, "lowest_empty": -5.61}, "HSE06-D3(BJ)": {"highest_filled": -8.42, "lowest_empty": -5.58}}, "dipole_e_Å": -1.22}, {"state": "the arriving gas", "is": "an atom of F", "bonded_neighbours_Å": {"F121": "none"}, "bader_charges_e": {"F121": 0.0}, "moments_muB": {"molecule": 1.0, "F121": 1.0}}, {"state": "the adsorbed complex", "is": "a minimum off the path, the lowest that was found with the gas whole, which may lie at another site", "energy_eV": -0.11, "lengths_Å": {"F121–F119": 2.34, "F121–F109": 2.94}, "bonded_neighbours_Å": {"F109": "C85 1.42", "F119": "C95 1.42", "F121": "none"}, "bader_charges_e": {"F109": -0.6, "F119": -0.58, "F121": -0.07}, "moments_muB": {"cell": 1.0, "F121": 0.92}, "gap_eV": {"r²SCAN+rVV10": 0.21, "HSE06-D3(BJ)": 1.53}, "dipole_e_Å": -1.33}, {"state": "the surface after the step", "is": "a minimum", "energy_eV": -0.3, "lengths_Å": {"C85–F121": 1.35, "C85–Si73": 2.63}, "bonded_neighbours_Å": {"Si73": "C89 1.88, C88 1.88, C61 1.89, F109 2.04", "C85": "F121 1.35, F109 1.45, Si83 1.94, Si82 1.94", "F121": "C85 1.35"}, "bader_charges_e": {"Si73": 2.34, "C85": -0.23, "F121": -0.62}, "moments_muB": {"cell": 1.0, "Si73": 0.32}, "gap_eV": {"r²SCAN+rVV10": 1.03, "HSE06-D3(BJ)": 1.45}, "band_edges_from_the_vacuum_eV": {"r²SCAN+rVV10": {"highest_filled": -6.72, "lowest_empty": -5.68}, "HSE06-D3(BJ)": {"highest_filled": -7.15, "lowest_empty": -5.7}}, "dipole_e_Å": -1.12, "other_bonds_since_the_reactants": "Si73–F109 formed"}]}, "structures": {"about": "Positions in Å of the reacting groups and the atoms that hold them, with the vacuum along +z. The minima and saddles are r²SCAN+rVV10's. The slab is periodic in its plane, so two bonded atoms may be printed a cell apart.", "the surface before the step": "C61 -0.89 4.61 13.15; Si73 -0.89 4.61 15.04; Si82 -3.55 3.07 15.04; Si83 -3.55 6.15 15.05; C85 -2.66 4.61 15.66; C88 0.00 3.07 15.66; C89 0.00 6.15 15.66; F109 -2.66 4.61 17.08", "the surface after the step": "C61 -0.84 4.61 13.11; Si73 -0.86 4.61 15.01; Si82 -3.59 3.07 15.15; Si83 -3.59 6.16 15.15; C85 -3.18 4.61 16.24; C88 0.00 3.06 15.63; C89 0.00 6.16 15.63; F109 -1.84 4.61 16.80; F121 -3.89 4.61 17.39"}, "notes_on_the_results": {"doubts": ["It ends on a hexagonally stacked bilayer, which is one of this polytype's two sorts of terrace.", "In the surface after the step F109 bridges Si73 and C85, which the equation doesn't show."]}, "run_times": ["r²SCAN+rVV10 relaxation, with the learned potential PET-MAD choosing the steps, 8 runs (120 to 121 atoms): 33 to 1,377 s each on 16 vCPUs (AMD EPYC, Intel Xeon, Intel Xeon 6975P-C).", "r²SCAN+rVV10 single point, with a search for lower electronic states, 11 runs (120 to 121 atoms): 50 to 245 s each on 16 vCPUs (AMD EPYC, AMD EPYC 9755, Intel Xeon).", "search for the step's paths with the learned potential PET-MAD and D3(BJ), 2 runs (121 atoms): 2,788 to 4,658 s each on 16 vCPUs (AMD EPYC, Intel Xeon).", "starts for a second search with the learned potential PET-MAD and D3(BJ), 2 runs (121 atoms): 233 s each on 8 vCPUs (AMD EPYC).", "searches for saddles and their ends with a learned potential, and not DFT, 2 runs (121 atoms): 57 to 190 s each on one shared H100.", "single points on a second search's paths with the learned potential PET-MAD and D3(BJ), 2 runs (121 atoms): 41 to 43 s each on 4 vCPUs (AMD EPYC, Intel Xeon).", "r²SCAN+rVV10 relaxation of a molecule in the DFT code, with the learned potential PET-MAD choosing the steps (1 atoms): 19 s on 8 vCPUs (AMD EPYC).", "r²SCAN+rVV10 single point of a molecule in the DFT code, with a search for lower electronic states (1 atoms): 22 s on 8 vCPUs (AMD EPYC).", "r²SCAN+rVV10 search for saddles and their ends in the DFT code, with the learned potential PET-MAD choosing the steps, 2 runs (121 atoms): 1,904 to 2,456 s each on 16 vCPUs (AMD EPYC, Intel Xeon).", "search for the lowest product with the learned potential PET-MAD and D3(BJ) (121 atoms): 298 s on 16 vCPUs (AMD EPYC).", "rev-vdW-DF2 single point of a molecule in the DFT code, with a search for lower electronic states (1 atoms): 17 s on 8 vCPUs (AMD EPYC).", "RPBE single point of a molecule in the DFT code, with a search for lower electronic states (1 atoms): 8 s on 8 vCPUs (AMD EPYC).", "HSE06-D3(BJ) single point of a molecule in the DFT code, with a search for lower electronic states (1 atoms): 10 s on 8 vCPUs (AMD EPYC).", "rev-vdW-DF2 single point, with a search for lower electronic states, 4 runs (120 to 121 atoms): 54 to 138 s each on 16 vCPUs (AMD EPYC 9755, Intel Xeon).", "RPBE single point, with a search for lower electronic states, 4 runs (120 to 121 atoms): 27 to 85 s each on 16 vCPUs (AMD EPYC, AMD EPYC 9755, Intel Xeon).", "HSE06-D3(BJ) single point, with a search for lower electronic states, 2 runs (120 atoms): 283 to 370 s each on 16 vCPUs (Intel Xeon).", "HSE06-D3(BJ) single point, with a search for lower electronic states, 2 runs (121 atoms): 12 to 17 s each on one H100.", "r²SCAN+rVV10 force constants by finite differences in the DFT code, 7 runs (120 to 121 atoms): 151 to 1,357 s each on 16 vCPUs (AMD EPYC, AMD EPYC 9755, Intel Xeon).", "r²SCAN+rVV10 force constants by finite differences in the DFT code (1 atoms): 24 s on 8 vCPUs (AMD EPYC).", "rev-vdW-DF2 single points on 3 structures in the DFT code, with a search for lower electronic states (121 atoms): 359 s on 16 vCPUs (Intel Xeon).", "RPBE single points on 3 structures in the DFT code, with a search for lower electronic states (121 atoms): 153 s on 16 vCPUs (AMD EPYC 9755).", "HSE06-D3(BJ) single points on 3 structures in the DFT code, with a search for lower electronic states (121 atoms): 53 s on one H100.", "single points of a molecule or a capped cluster in HSE06-D3(BJ), ωB97M-V, r²SCAN+rVV10, in a triple-zeta basis, in the DFT code, 4 runs (1 to 27 atoms): 3 to 1,518 s each on 8 vCPUs (AMD EPYC, Intel Xeon).", "CCSD(T) of a molecule or a capped cluster in a triple-zeta basis, with MP2 in a quadruple-zeta one, in the DFT code, 3 runs (26 to 27 atoms): 218 to 8,547 s each on 16 vCPUs (AMD EPYC, Intel Xeon).", "CCSD(T) of a molecule or a capped cluster in a triple-zeta basis, with MP2 in a quadruple-zeta one, in the DFT code (1 atoms): 5 s on 8 vCPUs (AMD EPYC).", "search for open lines to the bond with the learned potential PET-MAD and D3(BJ) (121 atoms): 952 s on 16 vCPUs (Intel Xeon).", "r²SCAN+rVV10 search for a direct attack in the DFT code, with the learned potential PET-MAD choosing the steps, 8 runs (121 atoms): 780 to 4,879 s each on 16 vCPUs (AMD EPYC, Intel Xeon).", "search for an intact product with the learned potential PET-MAD and D3(BJ) (121 atoms): 299 s on 16 vCPUs (Intel Xeon)."]}